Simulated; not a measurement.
{"material": "amorphous Ti₀.₇Al₀.₃O₁.₈₅ on InGaP₂", "family": "amorphous insulators on silicon, germanium and other cubic channels", "design": {"channel": "InGaP2", "host": "Ti", "guest": "Al", "share": 0.3, "nitrogen": 0}, "what": "one periodic stack of amorphous Ti₀.₇Al₀.₃O₁.₈₅ and InGaP₂(001), with two interfaces", "formula": "Al14Ga24In24Ti33O99P40", "method": "A stack is periodic, with two abrupt interfaces on InGaP₂(001), and has no native oxide, interlayer, hydrogen or fixed charge. Both of the channel's faces end in Ga and In. The insulator has just enough extra anions to take the electrons of the faces' cut bonds. The channel is an unstrained, ordered cell of eight atoms, and not a random alloy. The insulator was melted and quenched between the faces by the learned potential PET-MAD, with every mass set to 25 u, under restraints that keep the channel whole, its back bonds free of anions, the anions apart and the film unpolarised. Then r²SCAN relaxed it for up to about eight steps at one k-point, with the channel's inner planes held, and lined up the two sides by the potentials at their atoms. The insulator's edges are medians over 6 cells of the glass alone, which PET-MAD quenched and r²SCAN relaxed. They are from PBE0 with 1/ε∞ of exact exchange, in one snapshot of PET-MAD's zero-point and 300 K vibrations. The channel's edges are HSE06's at r²SCAN's lattice, with the valence edge raised as spin–orbit coupling raises r²SCAN's. The code is our DFT code, but for the channel's lattice and spin–orbit shift and the glass's ε∞, which are VASP's.", "check_against_measurements": {"summary": "This method failed its check, against internal photoemission from one group on 12 channels and photoemission from seven groups on silicon. Between channels, a change in the insulator's conduction edge over the channel's valence edge was 0.68 eV off (root mean square), where 0.5 was allowed and predicting no change gives 0.70. A change of insulator was 0.69 eV off for electrons, against 0.64, and 0.87 for holes, against 0.92. Without silica, both were about twice as far off as predicting no change. Against internal photoemission, the conduction edges of insulators other than silica lay 0.5 eV too low on silicon, on average, and 0.5 eV too high on germanium. Barriers for holes were 0.7 eV too high on average, and Al₂O₃'s and HfO₂'s on silicon 0.9 to 2.3 eV too high. Nine of the alloy channels weren't compared, SiGe among them. The channel's gap, which the barrier for electrons subtracts, is unchecked, as are the density, the permittivity and the bonds.", "properties": {}}, "caveats": ["The potential feels no long-range field, and it sets where the ions near the interface end up, and so the interface's dipole. Melting eight pairs again in r²SCAN moved their mean barriers by up to 0.7 eV, and the standard errors leave that out.", "A stack has a gap if r²SCAN gives it over 0.3 eV at its one k-point. The others are averaged in, and the mean is unsound if they are the majority.", "By our own rule, a cell is partly crystallised if its cations' strongest Bragg peak is over half a perfect crystal's. Glassy ones have 0.15 to 0.4 of it, and some lie between.", "The hybrid's gaps of these glasses can miss those of real films by about 2 eV either way. Silica's is 9.9 eV against a measured 8.9 (Afanas'ev and Stesmans, 2000)."], "this_stack": {"electron_barrier_ev": 1.001, "hole_barrier_ev": 2.549, "r2scan_gap_at_one_k_point_ev": 1.495}, "mean_of_all_stacks": {"electron_barrier_ev": 0.91, "hole_barrier_ev": 2.639, "percent_with_a_gap": 100.0}, "partly_crystallised": false, "strongest_bragg_peak_of_the_cations": 0.315, "mean_atom_of_the_channel_faces": {"bonds_to_insulator_anions": 2.25, "bonds_to_insulator_cations": 0.5, "bonds_along_the_face": 0.0, "share_with_under_four_bonds": 0.0}, "largest_force_left_ev_angstrom": 0.062, "quench_ps": 13.8, "structure_from_learned_potential": {"lattice_angstrom": [[11.355, 0.0, 0.0], [0.0, 11.355, 0.0], [0.0, 0.0, 30.994]], "sites_fractional": [["Ga", 0.0035, 0.0184, 0.4558], ["In", 0.2296, 0.2408, 0.4523], ["Ga", 0.9823, 0.4986, 0.4497], ["In", 0.2333, 0.7328, 0.4704], ["Ga", 0.4755, 0.9694, 0.4619], ["In", 0.7638, 0.2686, 0.4604], ["Ga", 0.5135, 0.5138, 0.4527], ["In", 0.7373, 0.7358, 0.4557], ["P", 0.1114, 0.3794, 0.4085], ["P", 0.386, 0.12, 0.4162], ["P", 0.1082, 0.8653, 0.4182], ["P", 0.3814, 0.6359, 0.4136], ["P", 0.6141, 0.3687, 0.4114], ["P", 0.8832, 0.1345, 0.4104], ["P", 0.61, 0.8752, 0.4149], ["P", 0.8741, 0.6254, 0.4056], ["Ga", 0.9986, 0.2515, 0.3642], ["In", 0.245, 0.992, 0.3694], ["Ga", 0.9986, 0.7507, 0.3665], ["In", 0.2557, 0.506, 0.3666], ["Ga", 0.4985, 0.2465, 0.367], ["In", 0.7491, 0.0013, 0.3675], ["Ga", 0.4965, 0.7503, 0.3665], ["In", 0.7435, 0.4923, 0.364], ["P", 0.1144, 0.125, 0.3206], ["P", 0.3856, 0.375, 0.3206], ["P", 0.1144, 0.625, 0.3206], ["P", 0.3856, 0.875, 0.3206], ["P", 0.6144, 0.125, 0.3206], ["P", 0.8856, 0.375, 0.3206], ["P", 0.6144, 0.625, 0.3206], ["P", 0.8856, 0.875, 0.3206], ["Ga", 0.0, 0.0, 0.2748], ["In", 0.25, 0.25, 0.2748], ["Ga", 0.0, 0.5, 0.2748], ["In", 0.25, 0.75, 0.2748], ["Ga", 0.5, 0.0, 0.2748], ["In", 0.75, 0.25, 0.2748], ["Ga", 0.5, 0.5, 0.2748], ["In", 0.75, 0.75, 0.2748], ["P", 0.1144, 0.375, 0.229], ["P", 0.3856, 0.125, 0.229], ["P", 0.1144, 0.875, 0.229], ["P", 0.3856, 0.625, 0.229], ["P", 0.6144, 0.375, 0.229], ["P", 0.8856, 0.125, 0.229], ["P", 0.6144, 0.875, 0.229], ["P", 0.8856, 0.625, 0.229], ["Ga", 0.0, 0.25, 0.1832], ["In", 0.25, 0.0, 0.1832], ["Ga", 0.0, 0.75, 0.1832], ["In", 0.25, 0.5, 0.1832], ["Ga", 0.5, 0.25, 0.1832], ["In", 0.75, 0.0, 0.1832], ["Ga", 0.5, 0.75, 0.1832], ["In", 0.75, 0.5, 0.1832], ["P", 0.1144, 0.125, 0.1374], ["P", 0.3856, 0.375, 0.1374], ["P", 0.1144, 0.625, 0.1374], ["P", 0.3856, 0.875, 0.1374], ["P", 0.6144, 0.125, 0.1374], ["P", 0.8856, 0.375, 0.1374], ["P", 0.6144, 0.625, 0.1374], ["P", 0.8856, 0.875, 0.1374], ["Ga", 0.9958, 0.0069, 0.0914], ["In", 0.242, 0.2592, 0.0903], ["Ga", 0.0038, 0.4955, 0.0902], ["In", 0.2535, 0.745, 0.0917], ["Ga", 0.5033, 0.0003, 0.0942], ["In", 0.7526, 0.2538, 0.0888], ["Ga", 0.5012, 0.4996, 0.093], ["In", 0.7535, 0.7508, 0.0899], ["P", 0.101, 0.3672, 0.0422], ["P", 0.3915, 0.1291, 0.0501], ["P", 0.116, 0.8834, 0.0501], ["P", 0.3914, 0.6175, 0.0466], ["P", 0.6213, 0.3918, 0.045], ["P", 0.8814, 0.1232, 0.0402], ["P", 0.6198, 0.888, 0.0474], ["P", 0.8835, 0.6187, 0.0428], ["Ga", 0.9563, 0.1758, 0.9708], ["In", 0.2831, 0.9746, 0.0106], ["Ga", 0.0223, 0.7396, 0.0088], ["In", 0.2338, 0.5069, 0.0047], ["Ga", 0.5091, 0.252, 0.0076], ["In", 0.7252, 0.022, 0.9928], ["Ga", 0.5119, 0.7496, 0.0072], ["In", 0.7215, 0.5374, 0.9909], ["O", 0.47, 0.4524, 0.6492], ["O", 0.0096, 0.3817, 0.8858], ["O", 0.4044, 0.8542, 0.9825], ["O", 0.5682, 0.4733, 0.8364], ["O", 0.4477, 0.7137, 0.8432], ["Ti", 0.709, 0.829, 0.7813], ["O", 0.2232, 0.3003, 0.5173], ["O", 0.208, 0.4096, 0.6476], ["O", 0.2946, 0.9681, 0.6671], ["O", 0.0465, 0.7102, 0.7875], ["O", 0.8857, 0.9986, 0.4965], ["Ti", 0.663, 0.5157, 0.632], ["O", 0.8256, 0.561, 0.5386], ["Ti", 0.0794, 0.4607, 0.607], ["O", 0.6053, 0.0724, 0.655], ["O", 0.6544, 0.887, 0.8391], ["Ti", 0.0427, 0.2098, 0.7402], ["O", 0.7783, 0.6172, 0.6234], ["O", 0.8225, 0.7373, 0.7993], ["Ti", 0.4267, 0.0823, 0.6707], ["O", 0.8848, 0.5814, 0.8746], ["O", 0.811, 0.5993, 0.7234], ["O", 0.6235, 0.6152, 0.678], ["Ti", 0.3468, 0.8233, 0.636], ["Al", 0.7041, 0.2722, 0.9347], ["O", 0.0578, 0.9453, 0.6357], ["Ti", 0.22, 0.6729, 0.5676], ["O", 0.2996, 0.6109, 0.517], ["O", 0.0895, 0.119, 0.683], ["O", 0.1041, 0.2275, 0.9466], ["O", 0.3111, 0.5149, 0.7143], ["O", 0.6279, 0.1814, 0.9739], ["O", 0.0687, 0.5607, 0.7121], ["Ti", 0.4479, 0.8208, 0.749], ["O", 0.4535, 0.1345, 0.7239], ["Al", 0.6384, 0.3343, 0.8375], ["O", 0.0255, 0.065, 0.5618], ["Al", 0.7585, 0.8317, 0.5882], ["O", 0.9127, 0.8033, 0.5814], ["O", 0.9355, 0.7407, 0.6689], ["O", 0.5922, 0.2128, 0.8068], ["Al", 0.1601, 0.8045, 0.7679], ["Ti", 0.653, 0.9508, 0.6974], ["O", 0.9969, 0.393, 0.5612], ["O", 0.414, 0.423, 0.4855], ["O", 0.8707, 0.8245, 0.8775], ["O", 0.2952, 0.3431, 0.8871], ["O", 0.0841, 0.931, 0.8923], ["Ti", 0.7743, 0.7109, 0.6763], ["Al", 0.1754, 0.4522, 0.7031], ["O", 0.3793, 0.2104, 0.6448], ["Ti", 0.0378, 0.117, 0.6251], ["O", 0.4997, 0.9028, 0.6983], ["O", 0.9002, 0.2424, 0.7019], ["Ti", 0.5963, 0.0484, 0.5948], ["Ti", 0.689, 0.4811, 0.729], ["O", 0.7354, 0.3845, 0.7702], ["O", 0.6725, 0.7604, 0.5512], ["O", 0.1336, 0.3304, 0.7323], ["Ti", 0.1611, 0.1521, 0.5434], ["O", 0.7411, 0.3725, 0.5931], ["O", 0.3088, 0.7591, 0.7552], ["O", 0.5893, 0.5258, 0.5755], ["O", 0.7159, 0.4006, 0.6753], ["O", 0.652, 0.0019, 0.7529], ["Al", 0.1906, 0.8338, 0.8686], ["O", 0.4157, 0.3267, 0.9667], ["O", 0.2607, 0.7685, 0.9165], ["Ti", 0.8679, 0.0745, 0.5455], ["O", 0.0027, 0.0249, 0.9532], ["Ti", 0.8512, 0.3079, 0.6556], ["Ti", 0.447, 0.5555, 0.6941], ["Al", 0.3691, 0.8809, 0.9276], ["Al", 0.8645, 0.4357, 0.8912], ["Al", 0.3535, 0.3598, 0.6294], ["O", 0.8279, 0.2182, 0.5254], ["O", 0.6552, 0.3615, 0.5128], ["O", 0.1976, 0.7586, 0.6267], ["Al", 0.1376, 0.6761, 0.9319], ["O", 0.6223, 0.6784, 0.9741], ["O", 0.6693, 0.6796, 0.8867], ["O", 0.3373, 0.925, 0.8699], ["O", 0.0932, 0.7037, 0.8727], ["O", 0.5794, 0.1913, 0.5763], ["O", 0.7559, 0.8337, 0.7206], ["Al", 0.9462, 0.8951, 0.924], ["O", 0.8826, 0.3989, 0.4794], ["O", 0.1463, 0.2146, 0.5984], ["O", 0.5292, 0.875, 0.9075], ["O", 0.1654, 0.1366, 0.8659], ["O", 0.1127, 0.1185, 0.4825], ["O", 0.9466, 0.4931, 0.7902], ["O", 0.2771, 0.0468, 0.5479], ["Al", 0.1436, 0.9729, 0.6853], ["Ti", 0.3873, 0.9315, 0.5444], ["Ti", 0.5052, 0.1073, 0.7797], ["O", 0.4613, 0.5239, 0.9135], ["O", 0.3665, 0.1301, 0.8076], ["O", 0.4562, 0.9634, 0.6046], ["Ti", 0.3166, 0.4345, 0.5308], ["O", 0.5797, 0.7411, 0.7671], ["O", 0.4065, 0.7095, 0.6666], ["Ti", 0.4783, 0.8662, 0.8482], ["O", 0.2764, 0.0123, 0.944], ["O", 0.1098, 0.8732, 0.7229], ["O", 0.0491, 0.6214, 0.5935], ["O", 0.7833, 0.9177, 0.9405], ["Ti", 0.1449, 0.3615, 0.9113], ["O", 0.536, 0.4963, 0.7391], ["O", 0.1606, 0.669, 0.9907], ["O", 0.3549, 0.7844, 0.5742], ["O", 0.7116, 0.8453, 0.6431], ["O", 0.1255, 0.7631, 0.5335], ["O", 0.9499, 0.24, 0.7853], ["O", 0.3561, 0.8737, 0.4872], ["O", 0.2268, 0.5043, 0.5773], ["O", 0.7421, 0.9895, 0.5747], ["O", 0.4578, 0.9345, 0.7915], ["Ti", 0.9645, 0.6809, 0.5305], ["Ti", 0.5383, 0.5959, 0.8694], ["Ti", 0.5907, 0.3528, 0.563], ["O", 0.1661, 0.509, 0.9355], ["Ti", 0.2223, 0.0634, 0.8166], ["O", 0.837, 0.1996, 0.9333], ["Ti", 0.8503, 0.3956, 0.5415], ["O", 0.8812, 0.7619, 0.4948], ["O", 0.0504, 0.5888, 0.4913], ["O", 0.1842, 0.8935, 0.8143], ["O", 0.7917, 0.3555, 0.8497], ["O", 0.9664, 0.4149, 0.6455], ["Al", 0.6723, 0.6138, 0.5389], ["Ti", 0.4375, 0.3659, 0.9117], ["O", 0.7655, 0.4238, 0.9374], ["Ti", 0.1405, 0.0693, 0.9183], ["Ti", 0.0233, 0.7834, 0.6253], ["Al", 0.869, 0.3614, 0.7987], ["O", 0.4113, 0.3645, 0.5731], ["O", 0.0013, 0.7659, 0.9501], ["O", 0.6232, 0.6058, 0.4837], ["O", 0.8908, 0.1751, 0.6179], ["Ti", 0.9427, 0.6993, 0.846], ["O", 0.519, 0.9987, 0.5204], ["O", 0.5893, 0.2953, 0.8942], ["Ti", 0.7, 0.8321, 0.8954], ["Ti", 0.966, 0.6043, 0.7514], ["O", 0.1447, 0.1026, 0.7701]]}, "structure_after_r2scan": {"lattice_angstrom": [[11.355, 0.0, 0.0], [0.0, 11.355, 0.0], [0.0, 0.0, 30.994]], "sites_fractional": [["Ga", 0.0054, 0.0141, 0.4547], ["In", 0.2297, 0.2359, 0.4526], ["Ga", 0.9873, 0.4987, 0.4496], ["In", 0.2301, 0.7214, 0.4726], ["Ga", 0.4754, 0.9626, 0.4658], ["In", 0.7705, 0.2665, 0.459], ["Ga", 0.5194, 0.5102, 0.4533], ["In", 0.741, 0.7346, 0.4571], ["P", 0.1146, 0.3772, 0.4087], ["P", 0.3896, 0.1165, 0.4186], ["P", 0.1114, 0.8609, 0.4189], ["P", 0.3835, 0.6333, 0.4156], ["P", 0.6168, 0.3658, 0.4111], ["P", 0.8875, 0.1324, 0.4096], ["P", 0.6106, 0.8737, 0.4169], ["P", 0.8764, 0.6256, 0.4062], ["Ga", 0.0005, 0.2524, 0.3636], ["In", 0.2465, 0.9917, 0.3702], ["Ga", 0.9998, 0.7509, 0.3662], ["In", 0.2573, 0.5064, 0.3666], ["Ga", 0.4985, 0.2454, 0.3669], ["In", 0.7482, 0.0002, 0.3678], ["Ga", 0.4964, 0.7495, 0.3672], ["In", 0.7445, 0.4932, 0.3641], ["P", 0.1144, 0.125, 0.3206], ["P", 0.3856, 0.375, 0.3206], ["P", 0.1144, 0.625, 0.3206], ["P", 0.3856, 0.875, 0.3206], ["P", 0.6144, 0.125, 0.3206], ["P", 0.8856, 0.375, 0.3206], ["P", 0.6144, 0.625, 0.3206], ["P", 0.8856, 0.875, 0.3206], ["Ga", 0.0, 0.0, 0.2748], ["In", 0.25, 0.25, 0.2748], ["Ga", 0.0, 0.5, 0.2748], ["In", 0.25, 0.75, 0.2748], ["Ga", 0.5, 0.0, 0.2748], ["In", 0.75, 0.25, 0.2748], ["Ga", 0.5, 0.5, 0.2748], ["In", 0.75, 0.75, 0.2748], ["P", 0.1144, 0.375, 0.229], ["P", 0.3856, 0.125, 0.229], ["P", 0.1144, 0.875, 0.229], ["P", 0.3856, 0.625, 0.229], ["P", 0.6144, 0.375, 0.229], ["P", 0.8856, 0.125, 0.229], ["P", 0.6144, 0.875, 0.229], ["P", 0.8856, 0.625, 0.229], ["Ga", 0.0, 0.25, 0.1832], ["In", 0.25, 0.0, 0.1832], ["Ga", 0.0, 0.75, 0.1832], ["In", 0.25, 0.5, 0.1832], ["Ga", 0.5, 0.25, 0.1832], ["In", 0.75, 0.0, 0.1832], ["Ga", 0.5, 0.75, 0.1832], ["In", 0.75, 0.5, 0.1832], ["P", 0.1144, 0.125, 0.1374], ["P", 0.3856, 0.375, 0.1374], ["P", 0.1144, 0.625, 0.1374], ["P", 0.3856, 0.875, 0.1374], ["P", 0.6144, 0.125, 0.1374], ["P", 0.8856, 0.375, 0.1374], ["P", 0.6144, 0.625, 0.1374], ["P", 0.8856, 0.875, 0.1374], ["Ga", 0.9965, 0.0048, 0.0913], ["In", 0.2404, 0.259, 0.0904], ["Ga", 0.0029, 0.4946, 0.0898], ["In", 0.2522, 0.7452, 0.0913], ["Ga", 0.5032, 0.9996, 0.0934], ["In", 0.7533, 0.2516, 0.0886], ["Ga", 0.5008, 0.4997, 0.093], ["In", 0.7513, 0.7517, 0.0893], ["P", 0.0969, 0.3628, 0.042], ["P", 0.3849, 0.1241, 0.0498], ["P", 0.1137, 0.8809, 0.0485], ["P", 0.3883, 0.6152, 0.0463], ["P", 0.6184, 0.3872, 0.0453], ["P", 0.879, 0.1164, 0.0407], ["P", 0.6173, 0.887, 0.0454], ["P", 0.8792, 0.6149, 0.043], ["Ga", 0.9518, 0.1606, 0.971], ["In", 0.2824, 0.9677, 0.008], ["Ga", 0.0174, 0.735, 0.0084], ["In", 0.2313, 0.5022, 0.0045], ["Ga", 0.5012, 0.2496, 0.0087], ["In", 0.7227, 0.021, 0.9891], ["Ga", 0.5092, 0.7454, 0.0063], ["In", 0.7192, 0.529, 0.9904], ["O", 0.4715, 0.443, 0.649], ["O", 0.9995, 0.3686, 0.8862], ["O", 0.3994, 0.8453, 0.9796], ["O", 0.5687, 0.4553, 0.8345], ["O", 0.4376, 0.6955, 0.8407], ["Ti", 0.6911, 0.8108, 0.778], ["O", 0.2301, 0.2905, 0.5184], ["O", 0.213, 0.3892, 0.6496], ["O", 0.2936, 0.9527, 0.668], ["O", 0.0318, 0.6925, 0.7861], ["O", 0.8851, 0.9916, 0.4946], ["Ti", 0.6636, 0.5012, 0.6309], ["O", 0.8338, 0.5546, 0.5391], ["Ti", 0.086, 0.4444, 0.6082], ["O", 0.6087, 0.0567, 0.6506], ["O", 0.6384, 0.8703, 0.8361], ["Ti", 0.0461, 0.19, 0.7408], ["O", 0.7809, 0.6001, 0.6234], ["O", 0.803, 0.7229, 0.7993], ["Ti", 0.4322, 0.0684, 0.6669], ["O", 0.8695, 0.5661, 0.871], ["O", 0.8167, 0.5789, 0.7225], ["O", 0.6267, 0.5995, 0.678], ["Ti", 0.3525, 0.8103, 0.6411], ["Al", 0.6945, 0.2603, 0.935], ["O", 0.061, 0.93, 0.6347], ["Ti", 0.227, 0.6573, 0.5709], ["O", 0.3005, 0.5993, 0.5195], ["O", 0.087, 0.103, 0.6825], ["O", 0.0959, 0.2127, 0.9453], ["O", 0.3191, 0.4887, 0.718], ["O", 0.6154, 0.1767, 0.9749], ["O", 0.0793, 0.5416, 0.7123], ["Ti", 0.4321, 0.7928, 0.7413], ["O", 0.4571, 0.1189, 0.7209], ["Al", 0.6317, 0.3131, 0.8375], ["O", 0.0259, 0.0531, 0.5613], ["Al", 0.7657, 0.8236, 0.5875], ["O", 0.9181, 0.7872, 0.5825], ["O", 0.9383, 0.7242, 0.6691], ["O", 0.5905, 0.1918, 0.8059], ["Al", 0.1477, 0.7856, 0.7668], ["Ti", 0.6511, 0.9353, 0.693], ["O", 0.0036, 0.3844, 0.5612], ["O", 0.4271, 0.4183, 0.4887], ["O", 0.8579, 0.8101, 0.8759], ["O", 0.2844, 0.3262, 0.8884], ["O", 0.0714, 0.9153, 0.8909], ["Ti", 0.7752, 0.6937, 0.676], ["Al", 0.183, 0.4299, 0.7048], ["O", 0.3849, 0.1985, 0.642], ["Ti", 0.0392, 0.1026, 0.6241], ["O", 0.4988, 0.892, 0.6928], ["O", 0.9044, 0.2347, 0.7028], ["Ti", 0.5936, 0.0358, 0.588], ["Ti", 0.6965, 0.4587, 0.7279], ["O", 0.7414, 0.3577, 0.7672], ["O", 0.6781, 0.7513, 0.5514], ["O", 0.1369, 0.3117, 0.7352], ["Ti", 0.1624, 0.1421, 0.5429], ["O", 0.7445, 0.3629, 0.5914], ["O", 0.2964, 0.7374, 0.7583], ["O", 0.5933, 0.517, 0.5744], ["O", 0.7178, 0.383, 0.6734], ["O", 0.6491, 0.9816, 0.7504], ["Al", 0.177, 0.8169, 0.8669], ["O", 0.4083, 0.327, 0.9677], ["O", 0.2491, 0.7552, 0.9149], ["Ti", 0.87, 0.0659, 0.5436], ["O", 0.9925, 0.0102, 0.9516], ["Ti", 0.8559, 0.2946, 0.6557], ["Ti", 0.4521, 0.5359, 0.6972], ["Al", 0.3595, 0.8672, 0.9243], ["Al", 0.854, 0.4221, 0.889], ["Al", 0.358, 0.3488, 0.6283], ["O", 0.8371, 0.212, 0.5248], ["O", 0.6686, 0.3586, 0.5115], ["O", 0.2057, 0.7437, 0.6318], ["Al", 0.1256, 0.6646, 0.9312], ["O", 0.619, 0.6697, 0.9742], ["O", 0.6571, 0.6651, 0.8865], ["O", 0.3241, 0.9087, 0.866], ["O", 0.0781, 0.689, 0.8722], ["O", 0.5892, 0.1823, 0.5731], ["O", 0.7462, 0.8114, 0.7191], ["Al", 0.9329, 0.8807, 0.9223], ["O", 0.8908, 0.3956, 0.4793], ["O", 0.144, 0.2048, 0.5981], ["O", 0.5156, 0.8621, 0.9033], ["O", 0.1614, 0.1143, 0.8624], ["O", 0.1131, 0.1128, 0.4833], ["O", 0.9485, 0.4648, 0.7889], ["O", 0.2742, 0.0327, 0.5501], ["Al", 0.1421, 0.9577, 0.685], ["Ti", 0.3824, 0.915, 0.5482], ["Ti", 0.5056, 0.0864, 0.7766], ["O", 0.4518, 0.5102, 0.9098], ["O", 0.3692, 0.1072, 0.8067], ["O", 0.4517, 0.9549, 0.6066], ["Ti", 0.3234, 0.4248, 0.5316], ["O", 0.5625, 0.7184, 0.7622], ["O", 0.405, 0.7016, 0.6802], ["Ti", 0.4643, 0.849, 0.8424], ["O", 0.2667, 0.9989, 0.941], ["O", 0.1051, 0.855, 0.721], ["O", 0.0597, 0.6067, 0.5956], ["O", 0.7697, 0.9059, 0.9378], ["Ti", 0.1353, 0.3511, 0.9121], ["O", 0.5439, 0.4702, 0.7394], ["O", 0.1534, 0.6616, 0.99], ["O", 0.3623, 0.7681, 0.5795], ["O", 0.7186, 0.8309, 0.6422], ["O", 0.1323, 0.7537, 0.5383], ["O", 0.9527, 0.2122, 0.7866], ["O", 0.3589, 0.8632, 0.4906], ["O", 0.2398, 0.4903, 0.5817], ["O", 0.7465, 0.9796, 0.5738], ["O", 0.4486, 0.9122, 0.7848], ["Ti", 0.97, 0.6752, 0.5312], ["Ti", 0.5312, 0.5795, 0.8659], ["Ti", 0.5969, 0.3447, 0.5605], ["O", 0.156, 0.4981, 0.9359], ["Ti", 0.2245, 0.0402, 0.8149], ["O", 0.82, 0.1741, 0.9378], ["Ti", 0.857, 0.3874, 0.5403], ["O", 0.8874, 0.7572, 0.4964], ["O", 0.0615, 0.5891, 0.4904], ["O", 0.168, 0.8747, 0.8129], ["O", 0.7864, 0.3331, 0.8486], ["O", 0.9717, 0.4025, 0.646], ["Al", 0.6798, 0.6049, 0.5388], ["Ti", 0.4282, 0.3526, 0.9116], ["O", 0.7602, 0.4085, 0.9364], ["Ti", 0.1299, 0.0535, 0.9154], ["Ti", 0.0294, 0.7665, 0.6266], ["Al", 0.8695, 0.3341, 0.7983], ["O", 0.4193, 0.3527, 0.5731], ["O", 0.9892, 0.7531, 0.9496], ["O", 0.6307, 0.6005, 0.484], ["O", 0.8927, 0.1612, 0.6194], ["Ti", 0.9275, 0.687, 0.844], ["O", 0.5196, 0.9852, 0.5268], ["O", 0.5803, 0.2804, 0.8941], ["Ti", 0.6841, 0.8192, 0.8931], ["Ti", 0.9693, 0.5761, 0.7503], ["O", 0.1504, 0.0795, 0.767]]}, "definitions": "The barrier for holes is the channel's valence edge less the insulator's, and that for electrons is the insulator's conduction edge less the channel's. By our own rule, the glass's valence edge passes over one filled level for every 20 anions, which in oxides usually puts it 0.2 to 0.7 eV under the highest, and with nitrogen can put it further. Its conduction edge passes over up to as many empty levels that are spread over fewer than ten atoms.", "run_times": ["r²SCAN and HSE06 on the channel's crystal in our DFT code (8 atoms): 85 s on 16 vCPUs (Intel Xeon).", "melt, quench and vibrations of the glass with PET-MAD, 6 runs (114 atoms): 1,011 to 3,259 s each on 4 vCPUs (AMD EPYC, Intel Xeon).", "r²SCAN relaxation of the glass in our DFT code, 6 runs (114 atoms): 155 to 1,145 s each on 16 vCPUs (AMD EPYC, Intel Xeon).", "levels of the glass in our DFT code, once with HSE06 and twice with dielectric-dependent PBE0, 6 runs (114 atoms): 428 to 789 s each on 16 vCPUs (AMD EPYC, Intel Xeon).", "melt and quench of the insulator on the channel with PET-MAD, 10 runs (234 atoms): 508 to 1,256 s each on 16 vCPUs (AMD EPYC, Intel Xeon).", "r²SCAN relaxation of the stack in our DFT code, 10 runs (234 atoms): 165 to 894 s each on 16 vCPUs (AMD EPYC, Intel Xeon)."]}